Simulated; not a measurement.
{"formula": "BaSnVF6", "space_group": "P1", "property": "Bader charges", "method": {"name": "r²SCAN+U (U = 1 eV on V), with Bader's analysis of the density", "program": "our DFT code", "known_error": "In our tests on over 100 crystals, our DFT code's and VASP's mean charges of an element differed by 0.01 e in the median, and by about 0.3 e at most, in perchlorates, where our DFT code's match a calculation with all the electrons."}, "notes": ["A Bader charge is not an oxidation state: in a salt it's usually smaller, and in an alloy it also counts how the atoms share the space.", "Our own script averages the atoms' charges, and gives any maximum of the density on a bond between two like atoms of a non-metal or metalloid to those atoms.", "The values leave out spin–orbit coupling.", "The remaining notes are on the crystal's structure and ground state.", "In our tests on five chlorides and bromides, the gap in r²SCAN with a U was up to 1.5 eV too narrow. We have tested no fluoride, whose gap may be several eV too narrow.", "r²SCAN+U can choose the wrong magnetic order, or give one to a crystal that really has none."], "caution": "The crystal's structure or ground state is in some doubt; see the notes after the results.", "values": {"mean_charges_e": {"Ba": 1.74, "Sn": 1.6, "V": 1.6, "F": -0.82}, "mean_basin_volumes_Å3": {"Ba": 23.7, "Sn": 20.9, "V": 10.2, "F": 13.8}}, "structure": {"cell": {"a": 4.903, "b": 5.563, "c": 5.716, "alpha": 62.81, "beta": 86.71, "gamma": 82.53}, "sites": [["Ba", "1a", 0, 0, 0], ["Sn", "1a", 0.435, 0.3282, 0.3649], ["V", "1a", 0.7036, 0.6848, 0.6215], ["F", "1a", 0.0441, 0.4968, 0.5061], ["F", "1a", 0.3715, 0.9191, 0.689], ["F", "1a", 0.5175, 0.803, 0.2584], ["F", "1a", 0.5447, 0.3201, 0.7278], ["F", "1a", 0.8524, 0.0563, 0.4639], ["F", "1a", 0.892, 0.5441, 0.9751]], "relaxed_in": "r²SCAN+U (U = 1 eV on V)", "starting_structure": "a calculated one from the Alexandria database"}, "ground_state": {"method": "r²SCAN+U", "program": "our DFT code", "energy_above_hull_meV_per_atom": 107, "magnetic_order": "ferromagnetic", "kind_of_order_is_decided_in_this_method": false}, "notes_on_the_results": {"notes": ["The remaining notes are on the crystal's structure and ground state.", "The magnetic order is undecided, since the lowest states are too close to rank with confidence."]}, "run_times": {"this_property": ["Our DFT code, r²SCAN+U single point with Bader charges (9 atoms, 336 k-points, spin-polarised): 37 s on 16 vCPUs (AMD EPYC)."]}}